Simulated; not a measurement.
{"formula": "Li6Pb2O7", "space_group": "P-1", "property": "lattice thermal conductivity", "of": {"temperature_K": 300}, "method": {"name": "the phonons' Boltzmann equation with three-phonon, four-phonon and isotope scattering, and wave-like tunnelling between branches, on forces from r²SCAN", "program": "The DFT code, phono3py 4.13 and FourPhonon 1.3, with our own scripts for the force constants", "known_error": "In our tests near 300 K, some in PBEsol, crystals that were too anharmonic for this method or had imaginary modes came out at 0.3 to 4 times the measured value."}, "notes": ["The crystal is taken as perfectly ordered, and any mixing of its elements on one kind of site, as in a solid solution, would usually lower the conductivity, and greatly if their masses differ widely.", "An element's sites are numbered in the order in which the structure lists them.", "Wavevectors q are in the reciprocal axes of the conventional cell.", "The vibrations are calculated without spin–orbit coupling, which can shift them with such heavy atoms.", "The remaining notes are on the crystal's structure and ground state.", "The gap in r²SCAN is typically 20 to 30% too narrow, by our tests."], "caution": "Some of these results are doubtful; see the notes after them.", "structure": {"cell": {"a": 5.569, "b": 5.499, "c": 6.112, "alpha": 67.2, "beta": 85.45, "gamma": 81.47}, "sites": [["Li", "2i", 0.123, 0.3756, 0.6782], ["Li", "2i", 0.138, 0.2499, 0.1641], ["Li", "2i", 0.4829, 0.7627, 0.5786], ["Pb", "2i", 0.3492, 0.7466, 0.0694], ["O", "1a", 0, 0, 0], ["O", "2i", 0.2078, 0.4482, 0.3572], ["O", "2i", 0.2874, 0.5254, 0.8519], ["O", "2i", 0.4616, -0.0084, 0.2438]], "relaxed_in": "r²SCAN", "starting_structure": "a calculated one from the Open Quantum Materials Database"}, "values": {"conductivity_W_per_m_K": null}, "ground_state": {"method": "r²SCAN", "program": "dft", "energy_above_hull_meV_per_atom": 16, "magnetic_order": "none"}, "notes_on_the_results": {"notes": ["The conductivity isn't settled, since at 300 K the calculated widths of its phonons are on average 17.9% of their frequencies, counting none as over 100%, and we trust this perturbation theory only up to 8%. Without four-phonon scattering, whose calculated rates are unsure once they are so high, the mean width would be 7.9%. The fitted force constants give no imaginary phonon.", "The solution itself came to 1.40 W/(m K), as a mean over directions. That and the figures below may be far off, and count as no values. In our tests, crystals that were too anharmonic mostly came out at 0.4 to 0.9 times their measured conductivities, but CuI at 4 times. The force constants were fitted to the forces in 142 randomly displaced supercells, with Born charges found by perturbation theory with r²SCAN.", "By direction, the solution came to 1.46 W/(m K) along a, 1.43 along b and 1.39 along c, and its principal values are 1.23, 1.42 and 1.55. The lowest lies 29° from the normal to a and b.", "The heat capacity is 2.85 MJ/(m³ K). In displacements as large as classical thermal motion's, the cubic forces are 19% of the harmonic ones. The strongest bonds set that figure, which says little of a loosely held atom. Over all the modes, most of which carry little heat, the phonons' widths are on average 17.9% of their frequencies, and would be 7.9% without four-phonon scattering. Four-phonon collisions make 35% of the scattering of those that carry the heat.", "Half of the heat is carried by phonons below 44 cm⁻¹, and nine tenths below 384, in a spectrum that reaches 703. Half is carried by free paths of over 12 nm, in modes that hold 0.32% of the heat capacity. Half is carried by phonons that are faster than 2.8 km/s, and half by those that live longer than 3.7 ps. These medians follow whichever modes still carry the heat, so more scattering can raise them.", "By frequency, in steps of 50 cm⁻¹ from zero, the shares of the heat are 61, 11, 3, 2, 4, 4, 3, 3, 3 and 3%, with 4% above 500. By branch, counted from the lowest at each wavevector, the first 6 carry 16, 44, 13, 0, 0 and 1%, and the other 39 together 25%.", "These are the 8 modes with the largest shares of the heat on this mesh of 567 wavevectors, each with its number of equivalent wavevectors, its frequency, speed and lifetime, and their joint share: branch 2 at q = (1/9, 0, 0), ×2, 20 cm⁻¹, 3.1 km/s, 25 ps, 4.7%; branch 2 at q = (0, 0, 1/7), ×2, 27 cm⁻¹, 3.0 km/s, 22 ps, 4.5%; branch 2 at q = (1/9, 1/9, 0), ×2, 27 cm⁻¹, 3.5 km/s, 16 ps, 3.6%; branch 2 at q = (0, 1/9, 1/7), ×2, 28 cm⁻¹, 3.1 km/s, 15 ps, 3.3%; branch 3 at q = (0, 1/9, 1/7), ×2, 45 cm⁻¹, 4.7 km/s, 5.5 ps, 2.8%; branch 2 at q = (1/9, 0, 1/7), ×2, 28 cm⁻¹, 2.8 km/s, 18 ps, 2.7%; branch 3 at q = (1/9, 0, 0), ×2, 27 cm⁻¹, 4.6 km/s, 6.2 ps, 2.5%; branch 2 at q = (1/9, 0, −1/7), ×2, 31 cm⁻¹, 3.0 km/s, 14 ps, 2.4%. The modes nearest Γ also stand for the longer waves that the mesh misses, so their shares, and those of the lowest frequencies, depend on the mesh. The four-phonon rates are sampled at random, so the lifetime and share of a mode that is scattered mostly that way can be far off.", "It would be 47% higher without four-phonon scattering, the same with one isotope of each element, and the same by relaxation times. Tunnelling between modes gives 48% of it, or 0.67 W/(m K), which is left out of the shares of the heat above. Our own correction for the longest sound waves, which phono3py's mesh samples poorly, gives 10% of the conductivity. In grains of 100 nm, whose walls scatter every phonon, it is 1.27 W/(m K), or 91% as much. That includes 0.67 W/(m K) of tunnelling, which was calculated again with the walls' scattering added to the modes' widths. Of the heat in those grains, tunnelling aside, half is carried below 47 cm⁻¹ and nine tenths below 420, and the lowest three branches carry 67%. With tunnelling, the conductivity within such a grain is 1.33 W/(m K) along a, 1.30 along b and 1.25 along c. Tunnelling isn't calculated again for the mean values without four-phonon scattering and with one isotope of each element, but is held at 0.67 W/(m K).", "By the fitted force constants, the lowest optical mode at Γ is 91 cm⁻¹, with 77% of its kinetic energy on O (75% on O1) and 22% on Li (18% on Li1); and the lowest mode of the waves that double the cell, at q = (1/2, 0, 1/2), is 34 cm⁻¹, with 57% of its kinetic energy on O (39% on O1 and 12% on O4) and 36% on Pb. Under 40 cm⁻¹ the fit can be off by tens of cm⁻¹, and can hide a weak instability. A mode can be low because its atoms are heavy, so these shares needn't show which atom is held most loosely.", "At 300 K its phonons are strongly damped. Heat then also shifts their frequencies, which is left out, and can change the value by a third or more.", "A separate calculation of its harmonic spectrum, by frozen waves, found no imaginary mode at its own wavevectors."]}, "run_times": {"this_property": ["Drawing of randomly displaced supercells: 3 s on 4 vCPUs (AMD EPYC).", "r²SCAN single point, 118 runs: from 5 s (60 atoms, 2×2×2 k-mesh) to 42 s (75 atoms, 6 k-points) on 16 vCPUs, summing to 26 min.", "r²SCAN single point, 28 runs (45 atoms): from 15 s (2×2×2 k-mesh) to 34 s (12 k-points) on 4 vCPUs (Intel Xeon), summing to 12 min.", "r²SCAN DFPT permittivity and Born charges with their ground state (15 atoms, 96 k-points, further k-points of its own for the field's response): 17 s on 16 vCPUs (AMD EPYC).", "phono3py and FourPhonon, phonon Boltzmann transport with three-phonon scattering and randomly sampled four-phonon processes, after a fit of force constants to given forces (15 atoms, 567 three-phonon q-points): 11 min on 16 vCPUs (AMD EPYC).", "Together these used 11 vCPU-hours."]}}